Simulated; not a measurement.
{"formula": "La2ScCrS6", "space_group": "P2_1/c", "property": "lattice thermal conductivity", "of": {"temperature_K": 300}, "method": {"name": "the phonons' Boltzmann equation with three-phonon, four-phonon and isotope scattering but none by spins, and wave-like tunnelling between branches, on forces from r²SCAN", "program": "The DFT code, phono3py 4.13 and FourPhonon 1.3, with our own scripts for the force constants", "known_error": "In our test of r²SCAN near 300 K on 44 crystals that are bonded in three dimensions, it lay typically 13% above single crystals' measured values and 50% above polycrystals', and one in ten was off by a factor of 2. None of those was a metal or a magnet, or held hydrogen."}, "notes": ["The crystal is taken as perfectly ordered, and any mixing of its elements on one kind of site, as in a solid solution, would usually lower the conductivity, and greatly if their masses differ widely.", "The conductivity is a mean over directions, for the perfect lattice as it is at 0 K, whether or not that survives to this temperature.", "The force constants were fitted to the forces in 70 randomly displaced supercells, with Born charges found by perturbation theory with PBEsol+U, on the crystal as relaxed in that, with a U of 2.8 eV on Cr.", "The forces are those of the antiferromagnetic state that was calculated, at 0 K. Heat that the spins carry is left out, and so is their scattering of phonons. That scattering would lower the lattice's part, above all where the spins are disordered. In our test at 300 K, MnF₂, MnO and MnTe, and NiO and Fe₂O₃ with a U, came out at 0.7 to 1.4 times their measured conductivities, but Cr₂O₃ at 3.4 times.", "The strongest bonds set the cubic forces' share, which says little of a loosely held atom.", "The carriers' medians are weighted by the heat that each mode carries, and that of the free path needn't be the product of the other two. These medians follow whichever modes still carry the heat, so more scattering can raise them.", "Branches are counted from the lowest at each wavevector.", "The phonons' mesh has 315 wavevectors, and a listed mode's share of the heat is that of all its equivalent wavevectors together. The modes nearest Γ also stand for the longer waves that the mesh misses, so their shares, and those of the lowest frequencies, depend on the mesh.", "Tunnelling between branches is in the conductivity, and is left out of the shares of the heat and of the medians.", "An element's sites are numbered in the order in which the structure lists them.", "The heat capacity and the diffusivity too are the vibrations' alone.", "Wavevectors q are in the reciprocal axes of the conventional cell.", "The remaining notes are on the crystal's structure and ground state.", "r²SCAN can choose the wrong magnetic order, or give one to a crystal that really has none."], "caution": "The crystal's structure or ground state is in some doubt; see the notes after the results.", "structure": {"cell": {"a": 6.489, "b": 7.056, "c": 11.411, "beta": 124.03}, "sites": [["La", "4e", 0.2829, 0.0917, 0.7513], ["Sc", "2a", 0, 0, 0], ["Cr", "2d", 0.5, 0, 0.5], ["S", "4e", 0.1537, 0.021, 0.2576], ["S", "4e", 0.2425, 0.6856, 0.0504], ["S", "4e", 0.3735, 0.199, 0.0516]], "relaxed_in": "r²SCAN", "starting_structure": "a calculated one from the Alexandria database"}, "values": {"conductivity_W_per_m_K": 2.8, "conductivity_by_axis_W_per_m_K": {"a": 2.3, "b": 2.9, "c": 2.9}, "principal_conductivities_W_per_m_K": [2.3, 2.9, 3.1], "isotopically_pure_conductivity_W_per_m_K": 2.8, "conductivity_in_100_nm_grains_W_per_m_K": 1.9, "conductivity_by_axis_within_one_100_nm_grain_W_per_m_K": {"a": 1.6, "b": 2.0, "c": 2.1}, "frequency_below_which_heat_is_carried_in_100_nm_grains_cm-1": {"50%": 55, "90%": 226}, "percent_of_heat_by_the_lowest_three_branches_in_100_nm_grains": 57, "lattice_thermal_diffusivity_mm2_per_s": 1.6, "isochoric_heat_capacity_MJ_per_m3_K": 1.75, "heat_carriers": {"median_free_path_nm": 40, "median_speed_km_per_s": 2.6, "median_lifetime_ps": 14, "percent_of_heat_capacity_that_carries_half_the_heat": 0.53}, "frequency_below_which_heat_is_carried_cm-1": {"50%": 47, "90%": 182}, "percent_of_heat_by_frequency_cm-1": {"0 to 50": 52, "50 to 100": 27, "100 to 150": 8, "150 to 200": 4, "200 to 250": 3, "250 to 300": 2, "over 300": 3}, "percent_of_heat_by_branch": {"1": 22, "2": 24, "3": 25, "4": 4, "5": 1, "6": 1, "7 to 60": 24}, "modes_that_carry_the_most_heat": [{"branch": 3, "at": "q = (0, 1/7, 0)", "equivalent_wavevectors": 2, "frequency_cm-1": 37, "speed_km_per_s": 5.2, "lifetime_ps": 28, "percent_of_heat": 3.6}, {"branch": 3, "at": "q = (0, 1/7, 1/5)", "equivalent_wavevectors": 4, "frequency_cm-1": 55, "speed_km_per_s": 4.9, "lifetime_ps": 18, "percent_of_heat": 3.3}, {"branch": 3, "at": "q = (1/9, 1/7, −1/5)", "equivalent_wavevectors": 4, "frequency_cm-1": 52, "speed_km_per_s": 4.9, "lifetime_ps": 17, "percent_of_heat": 3.0}, {"branch": 2, "at": "q = (0, 1/7, 0)", "equivalent_wavevectors": 2, "frequency_cm-1": 24, "speed_km_per_s": 3.4, "lifetime_ps": 54, "percent_of_heat": 3.0}, {"branch": 3, "at": "q = (1/9, 0, 0)", "equivalent_wavevectors": 2, "frequency_cm-1": 35, "speed_km_per_s": 5.0, "lifetime_ps": 27, "percent_of_heat": 2.9}, {"branch": 3, "at": "q = (1/9, 0, −1/5)", "equivalent_wavevectors": 2, "frequency_cm-1": 33, "speed_km_per_s": 4.9, "lifetime_ps": 28, "percent_of_heat": 2.8}, {"branch": 3, "at": "q = (1/9, 1/7, 0)", "equivalent_wavevectors": 4, "frequency_cm-1": 53, "speed_km_per_s": 4.8, "lifetime_ps": 14, "percent_of_heat": 2.4}, {"branch": 2, "at": "q = (0, 0, 1/5)", "equivalent_wavevectors": 2, "frequency_cm-1": 24, "speed_km_per_s": 3.3, "lifetime_ps": 49, "percent_of_heat": 2.4}], "heat_capacity_weighted_anharmonic_linewidth_percent_of_frequency": 1.9, "cubic_forces_at_classical_thermal_displacements_percent_of_harmonic": 17, "four_phonon_percent_of_heat_carrying_phonons_scattering": 6, "tunnelling_percent_of_conductivity": 10}, "ground_state": {"method": "r²SCAN", "program": "dft", "energy_above_hull_meV_per_atom": 13, "magnetic_order": "antiferromagnetic"}, "notes_on_the_results": {"notes": ["The direction of the lowest principal value lies 4° from a.", "The conductivity would be 6% higher without four-phonon scattering, and unchanged in the relaxation-time approximation.", "Our own correction for the longest sound waves, which phono3py's mesh samples poorly, gives 16% of the conductivity.", "The grains' walls are taken to scatter every phonon. The conductivity in grains includes 0.29 W/(m K) of tunnelling, which was calculated again with the walls' scattering added to the modes' widths. The values by axis within one grain include tunnelling.", "Tunnelling isn't calculated again for the mean values without four-phonon scattering and with one isotope of each element, but is held at 0.29 W/(m K).", "By the fitted force constants, the lowest optical mode at Γ is 66 cm⁻¹, with 67% of its kinetic energy on La and 22% on S (12% on S2); and the lowest mode of the waves that double the cell, at q = (1/2, 0, 0), is 40 cm⁻¹, moving the atoms mostly along a, with 67% of its kinetic energy on La and 27% on S (18% on S1). Under 40 cm⁻¹ the fit can be off by tens of cm⁻¹, and can hide a weak instability. A mode can be low because its atoms are heavy, so these shares needn't show which atom is held most loosely.", "A separate calculation of its harmonic spectrum, by frozen waves, found no imaginary mode at its own wavevectors.", "The remaining notes are on the crystal's structure and ground state.", "Without a U, the gap in r²SCAN of a compound with moments on an open d shell can be several times too narrow."]}, "run_times": {"this_property": ["Drawing of randomly displaced supercells: 2 s on 4 vCPUs (AMD EPYC).", "r²SCAN single point, 74 runs (spin-polarised): from 19 s (80 atoms, 4 k-points) to 2.3 min (100 atoms, 12 k-points) on 16 vCPUs (AMD EPYC), summing to 68 min.", "PBEsol+U single point (20 atoms, 24 k-points, spin-polarised): 20 s on 4 vCPUs (AMD EPYC).", "PBEsol+U single point, 2 runs (20 atoms, 96 k-points, spin-polarised): 25 to 27 s each on 16 vCPUs (AMD EPYC).", "PBEsol+U relaxation (20 atoms, 54 k-points, spin-polarised, 5 steps): 28 s on 16 vCPUs (AMD EPYC).", "PBEsol+U single point with band energies, 2 runs (20 atoms, 96 k-points, spin-polarised): 32 s (bands at 34 k-points) and 68 s (bands at 202 k-points) on 16 vCPUs (AMD EPYC).", "PBEsol+U DFPT permittivity and Born charges with their ground state (20 atoms, 60 k-points, 120-point k-mesh for the density and further k-points of its own for the field's response, spin-polarised): 11 min on 16 vCPUs (AMD EPYC).", "phono3py and FourPhonon, phonon Boltzmann transport with three-phonon scattering and randomly sampled four-phonon processes, after a fit of force constants to given forces (20 atoms, 315 three-phonon q-points): 4.7 min on 16 vCPUs (AMD EPYC).", "Together these used 23 vCPU-hours."]}}